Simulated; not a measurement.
{"formula": "LaAlGe", "space_group": "P-6m2", "property": "electric field gradients and quadrupole couplings", "method": {"name": "r²SCAN", "program": "dft", "known_error": "In our tests on 74 crystals, 83 quadrupole couplings of various elements lay typically 10% from the measured ones, and within 25% four times in five, though small ones can be far off."}, "notes": ["The gradients are for atoms at rest. Vzz is the tensor's principal value of largest size. A coupling is the size of eQVzz/h, for the isotope's tabulated quadrupole moment Q (Stone, IAEA, INDC(NDS)-0833, 2021)."], "caution": "Some of these results are doubtful; see the notes after them.", "structure": {"cell": {"a": 4.288, "c": 4.46}, "sites": [["La", "1a", 0, 0, 0], ["Al", "1d", "1/3", "2/3", 0.5], ["Ge", "1f", "2/3", "1/3", 0.5]], "relaxed_in": "r²SCAN", "starting_structure": "a calculated one from the Alexandria database"}, "values": {"sites": {"La": {"Vzz_1e21_V_per_m2": 5.22, "asymmetry": 0.0, "isotope": "139La", "quadrupole_coupling_size_MHz": 26.0, "highest_NQR_line_MHz": 5.57}, "Al": {"Vzz_1e21_V_per_m2": -0.89, "asymmetry": 0.0, "Vzz_axis": "along c", "isotope": "27Al", "quadrupole_coupling_size_MHz": 3.16, "highest_NQR_line_MHz": 0.948}, "Ge": {"Vzz_1e21_V_per_m2": -3.05, "asymmetry": 0.0, "isotope": "73Ge", "quadrupole_coupling_size_MHz": 14.4, "highest_NQR_line_MHz": 2.41}}}, "ground_state": {"method": "r²SCAN", "program": "dft", "energy_above_hull_meV_per_atom": 15, "magnetic_order": "none"}, "notes_on_the_results": {"notes": ["By Löwdin's projections, Al's p orbital along the axis of Vzz holds 0.85 electrons, and the two across it 0.66 each on average. These counts move charge from anions to cations, so they compare only between sites with like neighbours, and to about 0.03 electron. In our tests an imbalance of under 0.2 electron followed the gradient poorly.", "At La and Ge, a coarser mesh of k-points may change the gradient by up to a quarter, or by 0.04 × 10²¹ V/m² where it is small.", "The remaining notes are on the crystal's structure and ground state.", "The crystal lies 15 meV per atom above another structure of this formula, a measured one (COD 4343609) in space group I4_1md."]}, "run_times": {"this_property": ["r²SCAN single point with electric field gradients (3 atoms, 16,900 k-points): 15 s on 16 vCPUs (AMD EPYC).", "r²SCAN single point with electric field gradients (3 atoms, 6,498 k-points): 22 s on 4 vCPUs (AMD EPYC).", "r²SCAN single point (3 atoms, 3,840 k-points): 20 s on 4 vCPUs (AMD EPYC).", "Together these used 6.8 vCPU-minutes."]}}